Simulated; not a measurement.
{"formula": "Al7BN8", "space_group": "Cm", "property": "point defect", "of": {"defect": "N on B's site"}, "method": {"name": "r²SCAN supercell at one k-point, searched from several starting structures in PBEsol, relaxed in VASP, given its energies by single points in our DFT code, corrected for its size, and set against HSE06's band edges, with VASP's changes of energy in a larger supercell of 240 atoms", "program": "VASP 6.6.1 for the supercells' structures, with our DFT code for their energies, our DFT code for the band edges and the permittivity, and pydefect 0.10.1 for the correction", "known_error": "This sort of defect wasn't checked systematically, but donors' levels deeper than 0.1 eV were 0.4 eV from measured ones on average, and anion vacancies' 0.6 eV; formation energies were 0.5 eV off for Schottky and Frenkel pairs, nearly all in halides, and a like calculation of neutral oxygen vacancies was 0.8 eV off; those tests had no larger supercell. All those tests but the oxygen vacancies' had VASP's energies for the supercells, and not our DFT code's. The cells weren't relaxed again in our DFT code, which would usually change the energies only slightly. A capture's relaxation and emission peak are more sensitive to that."}, "notes": ["Charges from +2 to −2 were calculated, in a supercell of 96 atoms whose images lie 9.8 Å apart. There, at one mean-value k-point, away from Γ, VASP relaxed 23 defect structures with PBEsol, and then, with r²SCAN, the best at each charge that the defect held. A relaxation stops, often at its first step in the second functional, once it is predicted to gain under 4 meV more in the first or 8 meV in the second, and that gain is counted. One that runs out of steps may have up to 50 meV left. The size correction (after Kumagai and Oba) uses a static permittivity of 8.9 to 9.6 by axis.", "The remaining notes are on the crystal's structure and ground state.", "The gap in r²SCAN is typically 20 to 30% too narrow, by our tests."], "caution": "Some of these results are doubtful; see the notes after them.", "values": {"host_band_gap_eV": 5.09, "stable_charges": [2, 1, 0, -1, -2], "transition_levels": [{"charges": "+2/+1", "above_valence_band_eV": 0.95, "below_conduction_band_eV": 4.13}, {"charges": "+1/0", "above_valence_band_eV": 1.96, "below_conduction_band_eV": 3.13}, {"charges": "0/-1", "above_valence_band_eV": 1.97, "below_conduction_band_eV": 3.12}, {"charges": "-1/-2", "above_valence_band_eV": 3.65, "below_conduction_band_eV": 1.44}], "formation_energy_with_fermi_level_at_valence_band_top_eV": {"+2": 3.69, "+1": 4.65, "0": 6.61, "-1": 8.57, "-2": 12.22}, "formation_energy_with_fermi_level_in_mid_gap_eV": 6.03, "growth_for_these_energies": {"favours_the_defect": "most", "chemical_potentials_from_elements_at_0_K_eV": {"N": -1.03, "B": -1.73}, "in_equilibrium_with": ["the phases into which the crystal would decompose, in its place", "N₂ gas at 1000 K and 1 bar", "solid AlN from the Materials Project"]}, "opposite_growth": {"chemical_potentials_from_elements_at_0_K_eV": {"N": -2.76, "B": 0.0}, "in_equilibrium_with": ["the phases into which the crystal would decompose, in its place", "elemental B", "solid AlN from the Materials Project"], "adds_to_formation_energy_eV": 3.46}, "unpaired_electrons": {"+2": 0, "+1": 1, "0": 0, "-1": 1, "-2": 0}, "capture_of_a_carrier": {"charge_before": 0, "captures": "electron", "zero_phonon_line_eV": 3.12, "relaxation_energy_eV": 2.58, "mean_phonon_energy_meV": 46, "huang_rhys_factor": 56.7, "classical_barrier_to_nonradiative_capture_eV": 0.03, "emission_peak_if_radiative_eV": null, "emission_width_at_300_K_eV": null}}, "structure": {"cell": {"a": 9.765, "b": 6.091, "c": 7.182, "beta": 132.7}, "sites": [["Al", "2a", 0, 0, 0], ["Al", "2a", 0.0951, 0, 0.6771], ["Al", "2a", 0.5158, 0, 0.004], ["Al", "4b", 0.2637, 0.2519, 0.5113], ["Al", "4b", 0.3422, 0.2446, 0.1726], ["B", "2a", 0.5887, 0, 0.6741], ["N", "2a", 0.3235, 0, 0.0039], ["N", "2a", 0.4203, 0, 0.6709], ["N", "2a", 0.7938, 0, 0.9766], ["N", "2a", 0.9055, 0, 0.6749], ["N", "4b", 0.0727, 0.2707, 0.5221], ["N", "4b", 0.1504, 0.2458, 0.1743]], "relaxed_in": "r²SCAN", "starting_structure": "an ordered model of a disordered alloy, made by putting other elements into a structure from the Materials Project or the Crystallography Open Database and relaxing it with the learned potential PET-OMat"}, "ground_state": {"method": "r²SCAN", "program": "our DFT code", "energy_above_hull_meV_per_atom": 136, "magnetic_order": "none"}, "notes_on_the_results": {"notes": ["Aligned by the mean electrostatic potential, HSE06's valence-band top lies 0.67 eV below r²SCAN's, and its conduction-band bottom 0.06 eV above r²SCAN's, whose gap is 4.35 eV with the supercell's settings. Unless it is said below, a deep level stays put while those edges move, so its depth changes by that edge's shift.", "The formation energies and levels are from single points in our DFT code with r²SCAN, at the same k-point, on the structures that VASP relaxed: the perfect cell's and the defect's at charges of +2, +1, 0, −1 and −2. The elements' energies are our DFT code's too, as the chemical potentials are. The structures, the spins, the orbitals that decide which states count, the changes in the larger supercell and the relaxation that follows a capture are VASP's. So are r²SCAN's own gap and band edges above, and the energy by which the perfect crystal traps a carrier, which therefore compares only roughly with the energies here.", "With r²SCAN, VASP also relaxed the states that are stable or nearly so in a larger supercell, of 240 atoms whose images lie 14.4 Å apart, and corrected them likewise. That changed their energies by −0.04 eV at +2, +0.02 eV at +1, +0.04 eV at 0, −0.07 eV at −1 and −0.10 eV at −2. The results include those changes, while the structures, the relaxation that follows a capture and any other state's energy are the first cell's. Counting from the valence-band top, the first cell alone gave (+2/+1) at 0.90 eV; (+1/0) at 1.94 eV; (0/−1) at 2.08 eV; (−1/−2) at 3.67 eV. A still larger cell might move (0/−1) by up to as much again, either way.", "At a charge of +2, it has 3 N at 1.39 Å, where B had 4 N at 1.63 to 1.71 Å (of which 1 N is now 2.74 Å away), and lies 0.5 Å off the site. At a charge of +1, with one unpaired electron and 59% of the atoms' spin on one N, it has 3 N at 1.45 to 1.48 Å, where B had 4 N at 1.63 to 1.71 Å (of which 1 N is now 2.73 Å away), and lies 0.4 Å off the site. At a charge of 0, it has 3 N at 1.52 to 1.65 Å, where B had 4 N at 1.63 to 1.71 Å (of which 1 N is now 2.86 Å away), and one N atom has moved 1.0 Å away from the defect's site. At a charge of −1, with one unpaired electron and 74% of the atoms' spin on one N, it has 2 N at 1.47 to 1.52 Å, where B had 4 N at 1.63 to 1.71 Å (of which 2 N are now 2.76 Å away), and lies 0.4 Å off the site, and 2 N atoms have moved 0.8 Å away from the defect's site. At a charge of −2, it has 2 N at 1.57 to 1.60 Å, where B had 4 N at 1.63 to 1.71 Å (of which 2 N are now 2.79 to 3.09 Å away), and lies 0.9 Å off the site, and one N atom has moved 1.1 Å away from the defect's site.", "These energies put the crystal 136 meV per atom above its competing phases of other formulas, so it is taken as level with them, which narrows the chemical potentials' range or fixes them.", "At a charge of 0 the defect can capture an electron from the conduction-band bottom, which frees 3.12 eV. The atoms then move, by 4.1 amu^½ Å in mass-weighted distance, and give 2.58 eV to phonons, so the emission peaks at 0.54 eV. Of that relaxation, 0.21 eV is the correction for the cell's size, mostly for the ions' polarisation beyond it. The motion and its forces are only those within the cell. By the forces that set off that motion, the phonons' mean energy is 46 meV, and so the Huang–Rhys factor is 57. That makes the band 0.81 eV wide at half its height in the cold, and 0.96 eV at 300 K. The two states' parabolas cross 0.03 eV up, which is the classical barrier to capture without light. Any error in HSE06's gap passes into these energies. Stiff modes rule the phonons' mean energy, so the Huang–Rhys factor is a lower bound. By these energies so much of what the capture frees goes to phonons that it would hardly give light, so its peak and width are only for information. The electron is taken from its band's edge, though by this method it first traps itself in this crystal, by perhaps 0.32 eV, which would lower the zero-phonon line by as much. In our tests in GaN, this method's emission peaks were 0.15 to 0.9 eV too low.", "N₂ is taken as no richer than at 1000 K and 1 bar, and all else is at 0 K. No growth is in equilibrium with so unstable a crystal. Its own atoms' chemical potentials are on average 0.14 eV higher than those that are used, and one element's may be several times that, which would shift the formation energies, but not the levels.", "The charge 0 is stable by only 0.01 eV, which is within this method's error, so it may not be stable at all. Only the nearest neighbours are listed, so longer bonds may be left out. HSE06 often makes so wide a gap too narrow, by a few tenths of an eV or, in the widest, by over 2 eV, so levels may lie further from one edge or both than is given, and one just inside the true gap may be missed. The edges' error also passes into the formation energies of charged states, and of those with a shallow or localised carrier."]}, "run_times": {"this_property": ["Our DFT code, r²SCAN single point, 7 runs: from 10 s (16 atoms, 4×4×4 k-mesh) to 46 s (96 atoms, 1 k-point, spin-polarised, charged cell) on 4 vCPUs, summing to 3.4 min.", "Our DFT code, HSE06 single point (16 atoms, 32 k-points): 18 s on 16 vCPUs (AMD EPYC).", "Our DFT code, r²SCAN single point with band energies (16 atoms, 108 k-points, bands at 4 k-points): 11 s on 4 vCPUs (AMD EPYC).", "Our DFT code, r²SCAN DFPT Γ-point phonons, permittivity and Born charges with their ground state (16 atoms, 4×4×4 k-mesh, further k-points of its own for the field's response): 24 s on 16 vCPUs (AMD EPYC).", "pydefect, finite-size charge corrections, 26 runs: 2 to 3 s each on 4 vCPUs, summing to 57 s.", "Its runs, timed or not, include those on the perfect crystal, and any on an element, but not those behind its hull of competing phases."]}}